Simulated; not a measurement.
{"property": "core-level binding energies and their shifts (XPS)", "surface": "AlN(10-10), with one NH₂ on each top Al and one H on each top N", "species": "What this step leaves on the surface.", "step": "Co-reactant's ligand exchange, on AlN(10-10), with one NH₂ on each top Al and one H on each top N: first AlMe₂(OiPr) monomer binds at N–H and loses Me as CH₄; and in this step NH₃ replaces the grafted group's Me with NH₂, releasing CH₄", "equation": "N–AlMe(OiPr)* + NH₃ → N–Al(NH₂)(OiPr)* + CH₄", "notation": "A star marks what is bound to the surface. The atoms before a grafted atom count the surface's hydrogens that its ligands have taken, and it may be bonded to more. Me is methyl and OiPr is isopropoxo.", "molecules": ["AlMe₂(OiPr), isopropoxodimethylaluminium (DMAI)", "NH₃, ammonia", "CH₄, methane"], "structure_from": "r²SCAN+rVV10 in our DFT code relaxed it, after a search with a learned potential. In that functional the step's energy is -1.11 eV, where a negative one is downhill. That doesn't show that the step occurs, and the product may have lower forms.", "series": ["Core levels after a step on several surfaces: first AlMe₂(OiPr) monomer binds at X–H and loses Me as CH₄; and in this step NH₃ replaces the grafted group's Me with NH₂, releasing CH₄, changing the surface", "Core levels after a step on AlN(10-10), with one NH₂ on each top Al and one H on each top N: first a precursor of Al binds at N–H and loses Me as CH₄; and in this step NH₃ replaces the grafted group's Me with NH₂, releasing CH₄, changing the rest of the precursor", "Core levels after a step on AlN(10-10), with one NH₂ on each top Al and one H on each top N: first AlMe₂(OiPr) monomer binds at N–H and loses Me as CH₄; and in this step HY replaces the grafted group's Me with Y, releasing CH₄, changing the molecule HY"], "slab": "The slab was cut from the bulk crystal, with 4 bilayers and the same ending on its back. That and the lowest 2 bilayers are held. The best arrangements from annealing with the learned potential PET-MAD-S were at most 0.01 eV lower in DFT. Here its cell has 49 Al, 61 N, 44 H, 3 C and O in all, on 0.93 nm², which makes 1.08 of the added species per nm².", "definition": "A binding energy is the energy that takes one electron out of that atom's core shell, with the other electrons relaxed and the nuclei held, as in the main line of an X-ray photoelectron spectrum (XPS). It counts from the clean face's vacuum level, with the substrate's own lines held where they are on the clean face, as spectra are aligned in practice. A measured spectrum counts from the sample's Fermi level, and so lies several eV lower, so it's the distances between the lines here, the substrate's included, that compare with one. A shift is this line less the other, so that a positive one is a higher binding energy. Its initial-state part is the change in the depth of the shell's Kohn–Sham level without a hole, and its final-state part is the rest, which is negative where the hole is better screened. Satellites, multiplets and vibrations are left out.", "method": "Plane-wave PAW DFT in VASP 6.6.1, in r²SCAN, HSE06 and PBEsol, all on that one structure, with a cutoff of 450 eV, real-space projectors, Gaussian smearing of 0.05 eV, the Γ point, and the Coulomb kernel cut off across the vacuum. The PAW files are Al_GW, N_GW, H, C and O. Each energy is the difference of two self-consistent total energies, with and without the hole (ΔSCF). The hole is spherical and has no spin, and the rest of the core is frozen. The runs have no spin. The electron leaves the slab. Our own classical correction turns the thin slab, with a hole in every cell, into a thick solid with one hole. It treats the hole as a charge in a layered dielectric (after Komsa and Pasquarello, Phys. Rev. Lett. 110, 095505, 2013), whose permittivity is the slab's own answer to a field in r²SCAN. With a hole the bands' fillings are held, with few or no empty bands, so VASP's warnings of too few bands and of their order are expected. The energy is minimised until a step gains under 3 meV, or for at most 16 steps (twice, if those still gain over 30), in PBEsol from the ground state's orbitals, and then in each other functional from the last one's. That aims at the state which grows out of the ground state, though where the hole pulls an empty level down, electrons can drift into it. Charges are Bader's, from critic2, and count the hole's own. They're only a rough guide to a shift, since a hole makes its atom's basin swell, and the border between two atoms of one element moves easily. So a species' gain of Bader electrons overstates what the hole draws from the slab, most of all where its atom is bonded to the surface. A bond here is a distance within about 0.4 Å of the sum of two covalent radii. For H that is 0.3 Å, so a line's fragment may be named without an H that bridges to the surface.", "scale": "The calculation gives only differences, so each functional is made to match one measured line of each element, which no shift depends on: Al 2p3/2 at 72.7 eV from the Fermi level in aluminium (as given by Preobrajenski et al., 2021), with HSE06 made to match r²SCAN on AlCl3 gas instead; O 1s at 539.9 eV in H2O gas (as given by Ozaki et al., 2016); N 1s at 405.52 eV in NH3 gas (as given by Jana and Herbert, 2023); C 1s at 290.84 eV in CH4 gas (as given by Wang and Chong, 2025). ", "known_errors": "Our lab check was on OH, water and small molecules on oxides, half of them on TiO₂. r²SCAN missed 14 measured shifts between two lines of one element in one sample by 0.30 eV on average, or 11% of their mean size (HSE06 by 0.31 eV and PBEsol by 0.29 eV), and by 1.1 at most, and had the right sign in 14 of the 14 of 0.2 eV or more. It missed 4 distances between lines of unlike elements by 0.34 eV on average, or 0.16% (HSE06 by 0.26 eV and PBEsol by 0.53 eV), and by 0.5 at most. That met our own marks. It had no case like this one, with such a species on this sort of substrate, so these values' errors may be larger. The scale of Al is set in a metallic crystal, and carries over to other materials less well. On such scales r²SCAN's binding energies of gases were off from measurements by -0.1 to +0.1 eV for Sn, -1.2 to -0.3 eV for Ti, -1.1 to -0.3 eV for Cr, +0.3 to +0.4 eV for Fe and +0.2 to +0.9 eV for Co (at most 0.3%), and no other element was tested. A distance between such a line and another element's has that error too, and shifts between like compounds should be surer. On the molecules by which we chose the PAW files, r²SCAN's shifts differed on average from those of all-electron PySCF, whose whole core relaxes, by 0.15 eV for Al (6%; 6 molecules; 0.09 eV in the final-state part alone), 0.03 eV for O (2%; 8 molecules; 0.05 eV in the final-state part alone), 0.04 eV for N (1%; 8 molecules; 0.02 eV in the final-state part alone) and 0.05 eV for C (1%; 10 molecules; 0.03 eV in the final-state part alone). In tests on a few insulators and semiconductors, a line moved by 0.03 eV on average and 0.16 at most with the holes twice as far apart, at the same coverage (21 holes, in PBEsol); by 0.03 eV on average and 0.10 at most with a thicker slab (9 holes, in PBEsol); by 0.01 eV on average and 0.08 at most with a finer k-mesh (15 holes, in PBEsol); by 0.03 eV on average and 0.13 at most with a cutoff of 600 eV and exact projectors (9 holes, in r²SCAN). Between our thin slabs of one compound, the distance of the substrate's own lines from each other varies by up to about 0.4 eV (0.7 in SrTiO₃). No shift of a surface species from a free molecule was checked against measurements, and such a one also has the error of the face's vacuum level. The lines are for this coverage, and include the field of the species in the other cells. In three PBEsol tests outside metals, a quarter of the coverage moved a line by 0.14 to 0.37 eV, or 14 to 27% of the species' change to the vacuum level. A line also depends on its structure: bonds 0.02 Å shorter moved one molecule's Hf 4f by 0.22 eV.", "substrate": {"about": "Its own lines are of a hole on one atom near the clean slab's middle, which is only 6 Å under its outermost atoms, moved by their initial-state shifts to the mean of that element's atoms there.", "binding_energy_eV": {"Al 2p3/2": {"r²SCAN": 77.44, "HSE06": 77.36, "PBEsol": 77.21}, "N 1s": {"r²SCAN": 400.87, "HSE06": 400.94, "PBEsol": 400.94}}, "electronic_permittivity_in_the_slab's_middle_in_r²SCAN": 4.1, "change_of_the_vacuum_level_from_the_clean_face's_in_r²SCAN_eV": -0.17}, "lines": [{"line": "Al 2p3/2", "atom": "Al1", "which_is": "Al in C3H9AlNO, bonded to O and N, and to 2 N of the surface", "atoms_like_it_with_itself": 1, "bond_lengths_ang": {"O": [1.76], "N": [1.82], "surface N": [1.9, 1.93]}, "height_over_the_clean_face's_outermost_heavy_atom_ang": 0.1, "binding_energy_eV": {"r²SCAN": 77.71, "HSE06": 77.66, "PBEsol": 77.5}, "shifts": [{"from": "the substrate's own line", "eV": {"r²SCAN": 0.27, "HSE06": 0.29, "PBEsol": 0.29}, "initial-state_part_in_r²SCAN_eV": -0.24, "final-state_part_in_r²SCAN_eV": 0.51}, {"from": "free AlMe2(OiPr)'s Al bonded to O and 2 C", "eV": {"r²SCAN": -1.73, "HSE06": -1.77, "PBEsol": -1.88}, "initial-state_part_in_r²SCAN_eV": -0.43, "final-state_part_in_r²SCAN_eV": -1.3}], "in_r²SCAN": {"bader_charge_without_and_with_the_hole_e": [2.43, 2.8], "species'_gain_of_bader_electrons_with_the_hole": 0.38, "correction_for_the_hole's_images_already_included_eV": 3.99}}, {"line": "O 1s", "atom": "O2", "which_is": "O in C3H9AlNO, bonded to C and Al", "atoms_like_it_with_itself": 1, "bond_lengths_ang": {"C": [1.41], "Al": [1.76]}, "hydrogen_bonds": ["accepted from N, 2.21 Å from the H", "accepted from N, 2.11 Å from the H"], "height_over_the_clean_face's_outermost_heavy_atom_ang": 0.8, "binding_energy_eV": {"r²SCAN": 535.37, "HSE06": 535.33, "PBEsol": 535.43}, "shifts": [{"from": "free AlMe2(OiPr)'s O bonded to C and Al", "eV": {"r²SCAN": -1.42, "HSE06": -1.42, "PBEsol": -1.49}, "initial-state_part_in_r²SCAN_eV": -0.3, "final-state_part_in_r²SCAN_eV": -1.12}], "in_r²SCAN": {"bader_charge_without_and_with_the_hole_e": [-1.38, -0.79], "species'_gain_of_bader_electrons_with_the_hole": 0.15, "correction_for_the_hole's_images_already_included_eV": 4.18}}, {"line": "N 1s", "atom": "N3", "which_is": "N in C3H9AlNO, bonded to 2 H and Al", "atoms_like_it_with_itself": 1, "bond_lengths_ang": {"H": [1.01, 1.02], "Al": [1.82]}, "hydrogen_bonds": ["accepted from N, 2.20 Å from the H", "donated to N, 2.20 Å from the H"], "height_over_the_clean_face's_outermost_heavy_atom_ang": 1.0, "binding_energy_eV": {"r²SCAN": 401.83, "HSE06": 401.85, "PBEsol": 401.84}, "shifts": [{"from": "the substrate's own line", "eV": {"r²SCAN": 0.97, "HSE06": 0.92, "PBEsol": 0.9}, "initial-state_part_in_r²SCAN_eV": -0.08, "final-state_part_in_r²SCAN_eV": 1.05}, {"from": "free NH3's N bonded to 3 H", "eV": {"r²SCAN": -3.69, "HSE06": -3.67, "PBEsol": -3.68}, "initial-state_part_in_r²SCAN_eV": -1.12, "final-state_part_in_r²SCAN_eV": -2.57}], "in_r²SCAN": {"bader_charge_without_and_with_the_hole_e": [-1.63, -1.41], "species'_gain_of_bader_electrons_with_the_hole": 0.19, "correction_for_the_hole's_images_already_included_eV": 4.09}}, {"line": "C 1s", "atom": "C4", "which_is": "C in C3H9AlNO, bonded to H, O and 2 C", "atoms_like_it_with_itself": 1, "bond_lengths_ang": {"H": [1.1], "O": [1.41], "C": [1.52, 1.53]}, "height_over_the_clean_face's_outermost_heavy_atom_ang": 2.2, "binding_energy_eV": {"r²SCAN": 290.95, "HSE06": 291.0, "PBEsol": 290.91}, "shifts": [{"from": "free AlMe2(OiPr)'s C bonded to H, O and 2 C", "eV": {"r²SCAN": -0.95, "HSE06": -0.94, "PBEsol": -1.03}, "initial-state_part_in_r²SCAN_eV": 0.08, "final-state_part_in_r²SCAN_eV": -1.03}], "in_r²SCAN": {"bader_charge_without_and_with_the_hole_e": [0.6, -0.53], "species'_gain_of_bader_electrons_with_the_hole": 0.11, "correction_for_the_hole's_images_already_included_eV": 4.36}}, {"line": "C 1s", "atom": "C5", "which_is": "C in C3H9AlNO, bonded to 3 H and C", "atoms_like_it_with_itself": 2, "bond_lengths_ang": {"H": [1.09, 1.09, 1.09], "C": [1.52]}, "height_over_the_clean_face's_outermost_heavy_atom_ang": 2.4, "binding_energy_eV": {"r²SCAN": 289.37, "HSE06": 289.4, "PBEsol": 289.31}, "shifts": [{"from": "free AlMe2(OiPr)'s C bonded to 3 H and C", "eV": {"r²SCAN": -0.93, "HSE06": -0.9, "PBEsol": -1.01}, "initial-state_part_in_r²SCAN_eV": 0.15, "final-state_part_in_r²SCAN_eV": -1.08}], "in_r²SCAN": {"bader_charge_without_and_with_the_hole_e": [0.0, -1.1], "species'_gain_of_bader_electrons_with_the_hole": 0.09, "range_of_the_like_atoms'_initial-state_shifts_from_this_one_eV": [0.0, 0.06], "correction_for_the_hole's_images_already_included_eV": 4.38}}, {"line": "N 1s", "atom": "N6", "which_is": "surface N bonded to 2 H and Al, and to Al of the species", "atoms_like_it_with_itself": 1, "bond_lengths_ang": {"H": [1.02, 1.02], "Al": [1.89], "species Al": [1.93]}, "hydrogen_bonds": ["donated to N, 2.18 Å from the H", "donated to N, 2.15 Å from the H"], "height_over_the_clean_face's_outermost_heavy_atom_ang": 0.0, "binding_energy_eV": {"r²SCAN": 402.72, "HSE06": 402.78, "PBEsol": 402.64}, "shifts": [{"from": "the substrate's own line", "eV": {"r²SCAN": 1.86, "HSE06": 1.84, "PBEsol": 1.7}, "initial-state_part_in_r²SCAN_eV": 0.83, "final-state_part_in_r²SCAN_eV": 1.03}], "in_r²SCAN": {"bader_charge_without_and_with_the_hole_e": [-1.75, -1.49], "correction_for_the_hole's_images_already_included_eV": 3.93}}, {"line": "N 1s", "atom": "N7", "which_is": "surface N bonded to 3 Al, and to Al of the species", "atoms_like_it_with_itself": 1, "bond_lengths_ang": {"Al": [1.88, 1.88, 1.9], "species Al": [1.9]}, "height_over_the_clean_face's_outermost_heavy_atom_ang": -1.7, "binding_energy_eV": {"r²SCAN": 400.99, "HSE06": 401.06, "PBEsol": 401.07}, "shifts": [{"from": "the substrate's own line", "eV": {"r²SCAN": 0.12, "HSE06": 0.12, "PBEsol": 0.13}, "initial-state_part_in_r²SCAN_eV": -0.01, "final-state_part_in_r²SCAN_eV": 0.13}], "in_r²SCAN": {"bader_charge_without_and_with_the_hole_e": [-2.4, -1.77], "correction_for_the_hole's_images_already_included_eV": 3.78}}], "agreement_of_the_functionals": {"shifts_whose_sign_they_agree_on": 9, "shifts_whose_sign_they_disagree_on": 0, "their_mean_span": "0.08 eV, or 6% of the shifts' mean size"}, "clean_face's_top_atoms'_binding_energies_in_r²SCAN_eV": ["N bonded to 2 H and Al, 0.0 Å deep: 401.86", "Al bonded to 4 N, 1.7 Å deep: 77.46", "N bonded to H and 3 Al, 1.8 Å deep: 401.85", "N bonded to 4 Al, 2.7 Å deep: 400.91", "Al bonded to 4 N, 2.7 Å deep: 77.59"], "structure": {"about": "In Å, with z along the outward normal. The atoms with lines are numbered, and the rest of the species and the slab's nearest atoms follow.", "cell_ang": [[10.556, 0.0, 0.0], [-4.685, 8.773, 0.0], [0.0, 0.0, 28.0]], "atoms": ["Al1 0.00 0.00 0.00", "O2 1.54 0.46 0.72", "N3 -1.14 -1.12 0.87", "C4 1.91 0.41 2.08", "C5 3.25 1.11 2.27", "N6 -0.92 1.69 -0.11", "N7 0.24 -0.50 -1.82", "C 0.86 1.05 2.98", "H 1.16 1.01 4.03", "H -0.10 0.54 2.89", "H 0.72 2.10 2.71", "H 2.03 -0.65 2.39", "H 3.99 0.73 1.57", "H 3.15 2.19 2.09", "H 3.63 0.97 3.28", "H -1.21 -2.12 0.70", "H -1.40 -0.96 1.84", "H -0.36 2.42 0.33", "H -1.85 1.62 0.33", "Al -1.38 -0.70 -2.76", "Al 1.30 0.73 -2.76", "Al -1.21 2.21 -1.90", "Al 1.14 -2.18 -1.83", "H -7.01 -1.07 0.56", "H 1.78 2.53 0.42", "H 0.93 -2.60 0.64", "N -1.28 -4.17 -0.12", "H -3.04 -0.12 0.39", "H 2.80 1.15 -0.95", "H -2.60 -1.71 -0.96", "H -0.36 -4.19 0.30", "H -4.36 0.85 0.63", "H -5.41 -1.00 0.22", "H -1.95 -4.68 0.43", "N -6.31 -1.31 -0.14", "H 1.63 4.17 0.60", "N -2.49 -1.99 -1.94", "N 1.53 -2.81 -0.14", "N 1.55 3.40 -0.05", "N -3.67 0.54 -0.05", "Al -1.60 -3.68 -1.84"]}, "run_times": ["the ground state of a slab in VASP, in PBEsol and then r²SCAN and then HSE06, with its answer to a field (158 atoms): 950 s on 16 vCPUs (AMD EPYC).", "a core hole of a slab in VASP, in PBEsol and then r²SCAN and then HSE06, 7 runs (158 atoms): 657 to 822 s each on 16 vCPUs (AMD EPYC, Intel Xeon)."]}